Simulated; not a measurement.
{"formula": "LaGaGe2", "space_group": "P4/mmm", "property": "relaxed structure and formation energy", "method": {"name": "r²SCAN", "program": "dft", "known_error": "On alloys and other crystals with few anions or none in our tests, it missed measured formation enthalpies by 0.05 eV per atom and volumes by 1.5% on average. Its competing phases and elements may have used any of our builds. Put on one zero, their energies agreed within 0.13 meV per atom in nine of ten, but about one magnetic run in fifty ended in another state."}, "notes": ["A learned potential took the relaxation's first steps, and DFT finished it. No distortion of lower symmetry was looked for, except any that an order of spins or orbitals brings, so the crystal may be unstable against one.", "The hull is built from a list of measured and predicted phases of these elements, in the same method. Most of those were relaxed by a learned potential and then loosely by DFT, which in a few left the potential's cell as it was.", "The states at the Fermi level are averaged over about 0.1 eV.", "The formation energy is relative to double hcp La, α-Ga and diamond Ge.", "Our list of phases has no other structure of this formula, so none was compared."], "structure": {"cell": {"a": 4.454, "c": 4.42}, "sites": [["La", "1a", 0, 0, 0], ["Ga", "1c", 0.5, 0.5, 0], ["Ge", "2e", 0, 0.5, 0.5]], "relaxed_in": "r²SCAN", "before_relaxation": {"source": "a calculated one from the Alexandria database", "space_group": "P4/mmm", "cell": {"a": 4.445, "c": 4.47}, "sites": [["La", "1a", 0, 0, 0], ["Ga", "1c", 0.5, 0.5, 0], ["Ge", "2e", 0, 0.5, 0.5]]}}, "values": {"formation_energy_eV_per_atom": -0.44, "energy_above_hull_meV_per_atom": 205, "cohesive_energy_eV_per_atom": 4.07, "band_gap_eV": 0.0, "states_at_fermi_level_per_eV_per_atom": 0.39, "unenhanced_sommerfeld_coefficient_mJ_per_K2_per_mol_of_atoms": 0.93, "density_g_per_cm3": 6.7, "volume_Å3_per_atom": 21.92, "magnetic_order": "none", "dimensions_of_bonding": 3, "is_polar": false, "nearest_neighbours_Å": {"Ga–Ge": 3.14, "La–Ge": 3.14}, "neighbours": {"La": "8 Ge at 3.14 Å and 4 Ga at 3.15 Å [cuboctahedron]", "Ga": "8 Ge at 3.14 Å and 4 La at 3.15 Å", "Ge": "4 La at 3.14 Å, 4 Ga at 3.14 Å and 4 Ge at 3.15 Å [cuboctahedron]"}, "lowest_mixture_of_other_formulas": [{"formula": "LaGaGe", "space_group": "P3m1", "share_of_atoms": 0.75, "formation_energy_eV_per_atom": -0.86, "structure_is_from": "Alexandria"}, {"formula": "Ge", "share_of_atoms": 0.25}], "energy_above_that_mixture_meV_per_atom": 205}, "notes_on_the_results": {"notes": ["No moments survive from a start with parallel spins."]}, "run_times": {"relaxation_and_ground_state": ["The learned potential PET-MAD, first guess at the structure, which DFT may not use (4 atoms): 9 s on 4 vCPUs (AMD EPYC).", "r²SCAN single point, 3 runs (4 atoms): from 6 s (360 k-points, light settings) to 9 s (360 k-points, spin-polarised, light settings) on 4 vCPUs (Intel Xeon), summing to 22 s.", "r²SCAN relaxation (4 atoms, 432 k-points, 5 steps): 16 s on 4 vCPUs (Intel Xeon).", "r²SCAN relaxation (4 atoms, 2,420 k-points, 6 steps): 14 s on 16 vCPUs (Intel Xeon).", "r²SCAN single point with band energies (4 atoms, 490 k-points, bands at 224 k-points): 11 s on 4 vCPUs (Intel Xeon).", "Together these used 7.6 vCPU-minutes."]}}